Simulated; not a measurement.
{"formula": "LaYNi2Ga2", "space_group": "P-3m1", "property": "optical response and colour of a metal", "method": {"name": "r²SCAN", "program": "dft", "known_error": "In our tests on 21 metals, its reflectance near 633 nm missed the measured one by 4 percentage points in the median, but by 19 to 28 in copper, TiN and AuAl₂, and in an earlier test by 38 in VN."}, "notes": ["The spectrum is that of independent particles, without local fields or spin–orbit coupling. The free electrons' damping isn't calculated, but taken as 0.1 eV. The transitions between bands are smeared by 0.1 eV, and their lifetimes, which would smooth peaks and dips, are left out.", "A reflectance is a flat surface's at normal incidence, and the colour is that of its mirror reflection in daylight. They and ε are means over polarisations. The film is free-standing and has that mean ε, and the sunlight is AM1.5G. The sphere is far smaller than the wavelength, and a value for a range is a mean over photon energy.", "r²SCAN misplaces the f levels of La, so the transitions from or to them are unreliable.", "The lowest plasmon is taken as the first energy at which ε₁ rises through zero with an ε₂ under 2, or under 5 if that zero is sharp. The strongest peak of energy loss can lie far higher. Over 8 eV ε₁ often grazes zero, so the plasmon can be many eV wide, and another zero could have counted. Its energy hasn't been tested against measurement."], "values": {"unscreened_plasma_energy_of_free_electrons_eV": 4.18, "least_unscreened_plasma_energy_over_polarisations_eV": 3.33, "polarisation_of_plasmon_and_onset": "across c", "lowest_plasmon_eV": 13.5, "interband_onset_eV": null, "reflectance_percent": {"450 nm": 48, "550 nm": 51, "633 nm": 59, "650 nm": 59}, "permittivity_at_633_nm": {"ε1": -6.3, "ε2": 14}, "interband_ε2": {"0.5 eV": 70, "0.75 eV": 45, "1 eV": 31, "1.25 eV": 20, "1.5 eV": 18, "2 eV": 13, "3 eV": 9.6, "5 eV": 5.9}, "plasmonic_quality_−ε1/ε2_at_633_nm": 0.45, "colour_CIELAB": {"L*": 77, "a*": 6, "b*": 4, "C*": 7}, "sunlight_absorbed_by_an_opaque_piece_percent": 39, "daylight_through_a_10_nm_film_percent": 36, "width_of_hyperbolic_range_eV": 0.0, "absorption_of_a_small_sphere_in_water_um2_per_um3": {"400 to 700 nm": 23, "700 to 1350 nm": 6.0}, "mean_interband_ε2_from_800_to_2500_nm": 34}, "structure": {"cell": {"a": 4.269, "c": 7.553}, "sites": [["La", "1a", 0, 0, 0], ["Y", "1b", 0, 0, 0.5], ["Ni", "2d", "1/3", "2/3", 0.2787], ["Ga", "2d", "1/3", "2/3", 0.7244]], "relaxed_in": "r²SCAN", "starting_structure": "a calculated one from the Alexandria database"}, "ground_state": {"method": "r²SCAN", "program": "dft", "energy_above_hull_meV_per_atom": 62, "magnetic_order": "none"}, "notes_on_the_results": {"notes": ["The free electrons' plasma energy is 4.18 eV (4.5 across c and 3.3 along c). The plasmon is given for light polarised across c, where the crystal conducts best. That polarisation's ε₁ first rises through zero at 3.89 eV, but with an ε₂ of 4.2 that is too damped to count as a plasmon. With such a loss a zero counts only if its width is under a fifth of its energy, and this one's width is 0.87 eV. The lowest zero that is sharp, or has little loss, is the plasmon at 13.50 eV. By axis, the lowest plasmons are: none under 8 eV (a zero at 3.89 eV is too damped) across c and 7.51 eV (a zero at 1.46 eV is too damped) along c.", "Up to 8 eV, the mean ε₂ of the transitions between bands has a local peak of 7.2 at 6.4 eV. For light polarised across c, the ε₂ of the transitions between bands is already over 1 at 0.3 eV, the lowest energy that is looked at, so no onset is given. A clear window, in which it stays under 1 just above the plasmon, is looked for only where the plasmon lies under 5 eV.", "At 633 nm, depending on the polarisation, it reflects 58% across c and 60% along c, a contrast of 3 points by the unrounded values.", "Between 0.5 and 5 eV, a small sphere of it in water absorbs with its most prominent peak at 3.72 eV, where its cross-section for each volume is 64 μm² per μm³ and ε is −1.9 + 4.5i for the polarisation that absorbs most. The sphere's plasmon needs ε₁ near −3.5 and a small ε₂.", "From 3.90 eV to 5.71 eV, ε₁ is negative for one polarisation and positive for another, and that is the widest of several such stretches. But to count as hyperbolic it has to be larger in size than ε₂ in both, and no such range is 0.05 eV wide. Within that stretch it comes nearest at 4.52 eV, where ε is 1.9 + 6.1i across c and −2.0 + 5.1i along c."]}, "run_times": {"this_property": ["r²SCAN single point with independent-particle optics (6 atoms, 576 k-points, 106 bands, k·p interpolation between the k-points): 65 s on 4 vCPUs (AMD EPYC)."]}}